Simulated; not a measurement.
{"material": "amorphous SiO₂/largely crystalline HfO₂ with an oxide layer of 75% Li and 25% Th", "family": "dipole layers between amorphous silica and largely crystalline hafnia", "design": {"dopant": "Th", "codopant": "Li", "share": 75}, "added_cations_1e14_per_cm2": {"Li": 5.44, "Th": 1.81}, "method": "Learned potentials made this structure. NEP89 quenched the two films, and PET-MAD relaxed them, and then, with every mass set to 25 u, melted the middle of the stack at 5000 K, held it at 3200 K for 4.5 ps, cooled it to 1400 K in 9 ps and then to 100 K, and relaxed it. r²SCAN at 500 eV (PAW, Γ point, dipole correction) then relaxed it for up to 12 steps, towards 0.12 eV/Å. Atoms tagged 0 stayed where the potentials put them, and those tagged 2 moved as one body. The undoped stacks' and crystalline oxides' values were calculated beforehand in the DFT code, with the same PAW files. A threshold shift is the vacuum step of a blank, which is the same stack with a layer of HfO₂, less this stack's.", "check_against_measurements": "This method missed its check: for six elements, differences between mean shifts were 0.32 V off, where 0.25 was allowed and predicting no change gives 0.44. That supports a large change's direction, and not its size. The other quantities are unchecked. No measured shift was compared for Li. No measured shift was compared for Th.", "limits": "There is no silicon channel, gate metal or fixed charge, and the layer was put at the interface by hand. The potentials have no explicit long-range electrostatics. PET-MAD's energies favour large dipoles more than r²SCAN's do, so it probably exaggerates differences between layers. The slab's free faces can set its gap. The melt's height is fixed by an assumed volume for each oxide, which the added thickness mostly repeats.", "note": "This is one small glass. Its step scatters from glass to glass by 0.6 to 1.2 V, depending on the layer, so only the mean of many is a prediction. A state's shares are as the DFT code divides it among the atoms, and another division would give other shares.", "zero_of_the_shifts": "The blank only adds HfO₂ to HfO₂, which should shift nothing, yet its vacuum step lies 0.26 ± 0.05 V from that of the stack with no layer, for an unknown cause. So the zero of these shifts is unsure by about that much, and those from the blank were mostly more negative than the measured ones.", "threshold_shift_of_all_cells_V": {"mean": -0.895, "standard_error": 0.072, "cells": 128, "mean_from_the_stack_with_no_layer": -0.631}, "r2SCAN": {"vacuum_step_hafnia_less_silica_eV": -0.689, "slab_gap_eV": 3.637, "highest_filled_state_shares": {"Si": 0.04, "O": 0.93, "Hf": 0.0, "Li": 0.02, "Th": 0.0}, "lowest_empty_state_shares": {"Si": 0.01, "O": 0.4, "Hf": 0.56, "Li": 0.01, "Th": 0.02}, "threshold_shift_V": -0.684, "largest_force_left_eV_per_angstrom": 0.108, "dopants": {"Li": {"effective_coordination_number": 3.06, "oxygen_bond_angstrom": 1.963, "share_of_its_oxygens_on_Si": 0.48, "share_of_its_oxygens_on_Hf": 0.71}, "Th": {"effective_coordination_number": 5.47, "oxygen_bond_angstrom": 2.3, "share_of_its_oxygens_on_Si": 0.42, "share_of_its_oxygens_on_Hf": 0.75}}, "Si_O_Si_bridges": 40, "oxygens_on_one_Si": 16, "O_O_bonds": 0}, "structure_from_the_learned_potentials": {"cell_angstrom": [10.5, 10.5, 28.0], "elements": "Si Si Si O Si O Si O O O O Si Si Si Si O O Si O Si Si O O Si O Si O O Si O O Si O Si O Si Si O Si Si Si O O O O O O O O Si O O O O Si O O O O O O O O O O O O O O O O O O Hf Hf O O O O O O O O O Hf O O O O O O O O Hf O O O Hf O Hf O O Hf O Hf Hf Hf O O O Hf O O Hf Hf O O Hf O O Hf Hf O O O Hf Hf O O Hf Hf O Hf O O O O Hf Hf O O Hf O O Li O O Th O Li Li Li O O Th O Li O Li", "tags": "101111000111011101011101101001101000010001110000010101001001000001010111211112112111222122212111221211221122222222112222112121111211212112121221111111111111111", "positions_angstrom": [[2.737, 6.202, 11.592], [4.583, 10.281, 6.214], [5.624, 6.053, 11.1], [8.158, 8.575, 14.748], [7.014, 9.619, 15.198], [8.414, 3.48, 10.18], [7.96, 3.932, 8.599], [3.571, 0.845, 5.456], [2.392, 4.998, 7.718], [3.102, 2.805, 13.766], [5.71, 6.9, 9.724], [8.463, 6.683, 11.523], [2.43, 1.911, 5.972], [2.033, 0.531, 11.173], [5.275, 2.953, 10.488], [3.104, 0.749, 9.965], [4.439, 0.126, 7.816], [2.647, 3.115, 12.241], [9.932, 1.533, 7.472], [10.149, 3.691, 15.337], [8.142, 2.049, 10.942], [4.317, 6.354, 12.061], [4.771, 2.489, 8.994], [1.16, 8.204, 13.653], [5.732, 4.514, 10.641], [3.667, 1.329, 8.618], [2.931, 6.352, 9.981], [2.744, 3.464, 5.544], [8.448, 7.494, 6.77], [7.518, 0.45, 14.405], [2.946, 0.026, 12.444], [3.612, 7.319, 6.501], [2.163, 4.711, 12.045], [7.721, 10.218, 6.032], [0.664, 5.128, 5.852], [2.115, 6.365, 8.549], [6.062, 6.389, 8.239], [8.744, 1.602, 12.369], [2.249, 4.91, 6.093], [8.604, 1.15, 8.326], [9.87, 1.815, 5.868], [1.547, 2.084, 11.682], [9.29, 7.994, 10.802], [8.644, 5.935, 10.042], [9.361, 3.34, 5.531], [0.924, 1.578, 5.403], [7.606, 2.42, 8.141], [9.434, 7.773, 8.048], [8.337, 8.736, 5.73], [9.697, 7.065, 9.452], [4.711, 6.505, 7.379], [4.002, 2.891, 11.428], [7.852, 10.403, 7.645], [6.489, 1.985, 11.019], [9.651, 4.77, 6.274], [9.295, 4.494, 7.847], [0.642, 6.428, 9.25], [6.132, 10.405, 5.687], [3.072, 6.178, 5.444], [9.218, 6.228, 12.844], [4.128, 8.732, 5.914], [7.008, 7.414, 7.464], [8.808, 6.131, 5.94], [6.715, 4.896, 8.229], [2.352, 7.602, 7.51], [5.501, 8.993, 15.024], [8.712, 0.802, 5.289], [2.513, 8.454, 14.537], [2.51, 1.845, 7.6], [8.738, 0.876, 9.913], [6.886, 6.668, 11.946], [10.219, 3.309, 16.955], [8.639, 1.721, 22.638], [8.474, 6.702, 18.606], [0.063, 8.622, 17.168], [4.696, 5.152, 19.013], [5.24, 1.544, 15.234], [8.609, 3.472, 20.684], [2.358, 4.708, 17.541], [2.191, 1.959, 18.318], [0.954, 8.707, 22.711], [4.353, 8.92, 19.05], [7.461, 4.91, 18.018], [6.629, 7.362, 18.073], [4.763, 5.209, 21.168], [8.642, 8.714, 22.647], [8.606, 10.46, 20.692], [0.267, 9.532, 13.368], [5.883, 3.463, 20.871], [3.393, 1.714, 22.65], [8.612, 6.971, 20.682], [0.296, 7.291, 14.717], [0.639, 6.966, 20.882], [3.517, 3.557, 18.542], [1.692, 7.194, 12.389], [9.779, 5.203, 19.097], [3.394, 8.704, 22.638], [7.353, 6.962, 22.264], [4.316, 5.357, 15.186], [10.019, 5.218, 21.169], [6.768, 6.272, 15.527], [9.952, 10.363, 16.121], [7.347, 3.467, 22.264], [3.36, 6.943, 20.69], [9.513, 0.439, 14.087], [3.062, 0.121, 18.669], [10.019, 8.712, 21.181], [3.353, 10.466, 20.693], [3.354, 3.454, 20.684], [3.392, 5.2, 22.644], [10.019, 1.715, 21.176], [0.952, 1.715, 22.706], [0.949, 5.215, 22.702], [7.35, 10.464, 22.272], [5.718, 5.553, 17.124], [1.258, 10.09, 18.037], [0.631, 3.465, 20.885], [2.104, 10.461, 22.281], [6.203, 8.71, 22.696], [0.632, 10.462, 20.898], [8.839, 3.426, 18.541], [8.639, 6.544, 14.904], [6.198, 5.214, 22.693], [0.874, 10.126, 10.694], [8.639, 5.222, 22.635], [4.78, 3.476, 14.669], [5.776, 1.479, 17.196], [4.248, 7.041, 16.996], [4.208, 10.435, 17.012], [2.102, 6.957, 22.275], [5.298, 8.65, 17.321], [9.574, 8.534, 18.885], [4.762, 1.714, 21.174], [10.136, 2.166, 14.757], [6.2, 1.72, 22.697], [9.916, 1.706, 18.98], [1.621, 7.501, 17.463], [4.77, 8.708, 21.171], [0.595, 1.369, 17.096], [5.878, 10.464, 20.887], [7.476, 2.036, 17.952], [2.103, 3.461, 22.273], [5.885, 6.959, 20.873], [4.659, 1.657, 18.957], [7.052, 2.053, 13.401], [1.965, 1.061, 15.72], [6.876, 10.059, 16.824], [3.47, 0.124, 14.53], [8.836, 4.546, 15.086], [8.464, 0.37, 18.833], [5.371, 6.849, 14.366], [3.09, 6.957, 18.798], [0.91, 4.525, 14.79], [9.313, 6.979, 16.794], [2.255, 6.126, 15.865], [6.178, 3.643, 13.499], [0.416, 5.283, 13.051], [5.04, 3.474, 16.948], [9.7, 9.873, 10.771]]}, "structure_after_r2SCAN": {"cell_angstrom": [10.5, 10.5, 28.0], "elements": "Si Si Si O Si O Si O O O O Si Si Si Si O O Si O Si Si O O Si O Si O O Si O O Si O Si O Si Si O Si Si Si O O O O O O O O Si O O O O Si O O O O O O O O O O O O O O O O O O Hf Hf O O O O O O O O O Hf O O O O O O O O Hf O O O Hf O Hf O O Hf O Hf Hf Hf O O O Hf O O Hf Hf O O Hf O O Hf Hf O O O Hf Hf O O Hf Hf O Hf O O O O Hf Hf O O Hf O O Li O O Th O Li Li Li O O Th O Li O Li", "tags": "101111000111011101011101101001101000010001110000010101001001000001010111211112112111222122212111221211221122222222112222112121111211212112121221111111111111111", "positions_angstrom": [[2.748, 6.206, 11.562], [4.583, 10.281, 6.214], [5.63, 6.051, 11.096], [8.178, 8.613, 14.617], [7.025, 9.633, 15.118], [8.407, 3.487, 10.171], [7.96, 3.932, 8.599], [3.571, 0.845, 5.456], [2.392, 4.998, 7.718], [3.07, 2.831, 13.73], [5.715, 6.903, 9.723], [8.46, 6.684, 11.5], [2.43, 1.911, 5.972], [2.001, 0.54, 11.136], [5.272, 2.958, 10.484], [3.106, 0.741, 9.956], [4.439, 0.126, 7.816], [2.628, 3.123, 12.203], [9.932, 1.533, 7.472], [10.133, 3.707, 15.264], [8.134, 2.057, 10.933], [4.32, 6.356, 12.048], [4.771, 2.489, 8.994], [1.166, 8.224, 13.599], [5.734, 4.517, 10.63], [3.667, 1.329, 8.618], [2.955, 6.352, 9.956], [2.744, 3.464, 5.544], [8.448, 7.494, 6.77], [7.528, 0.487, 14.368], [2.903, 0.023, 12.401], [3.612, 7.319, 6.501], [2.16, 4.721, 11.997], [7.721, 10.218, 6.032], [0.664, 5.128, 5.852], [2.115, 6.365, 8.549], [6.062, 6.389, 8.239], [8.744, 1.616, 12.35], [2.249, 4.91, 6.093], [8.604, 1.15, 8.326], [9.87, 1.815, 5.868], [1.529, 2.103, 11.625], [9.279, 8.006, 10.796], [8.646, 5.938, 10.023], [9.361, 3.34, 5.531], [0.924, 1.578, 5.403], [7.606, 2.42, 8.141], [9.434, 7.773, 8.048], [8.337, 8.736, 5.73], [9.702, 7.076, 9.454], [4.711, 6.505, 7.379], [3.992, 2.897, 11.409], [7.852, 10.403, 7.645], [6.484, 1.99, 11.008], [9.651, 4.77, 6.274], [9.295, 4.494, 7.847], [0.646, 6.435, 9.257], [6.132, 10.405, 5.687], [3.072, 6.178, 5.444], [9.23, 6.214, 12.801], [4.128, 8.732, 5.914], [7.008, 7.414, 7.464], [8.808, 6.131, 5.94], [6.715, 4.896, 8.229], [2.352, 7.602, 7.51], [5.514, 9.017, 14.918], [8.712, 0.802, 5.289], [2.52, 8.467, 14.481], [2.51, 1.845, 7.6], [8.722, 0.878, 9.909], [6.889, 6.675, 11.938], [10.222, 3.331, 16.88], [8.62, 1.745, 22.557], [8.464, 6.721, 18.532], [0.072, 8.65, 17.135], [4.683, 5.182, 18.927], [5.255, 1.562, 15.156], [8.59, 3.496, 20.602], [2.384, 4.679, 17.421], [2.199, 1.976, 18.251], [0.935, 8.731, 22.63], [4.344, 8.933, 18.968], [7.464, 4.928, 17.919], [6.612, 7.368, 18.028], [4.744, 5.233, 21.087], [8.623, 8.738, 22.566], [8.587, 10.485, 20.61], [0.278, 9.548, 13.305], [5.864, 3.487, 20.79], [3.374, 1.738, 22.569], [8.592, 6.996, 20.601], [0.305, 7.298, 14.644], [0.62, 6.99, 20.801], [3.532, 3.566, 18.461], [1.701, 7.204, 12.34], [9.77, 5.228, 19.013], [3.375, 8.729, 22.557], [7.334, 6.987, 22.183], [4.314, 5.374, 15.117], [10.0, 5.242, 21.088], [6.761, 6.35, 15.471], [9.95, 10.378, 16.076], [7.328, 3.491, 22.183], [3.34, 6.967, 20.609], [9.517, 0.433, 14.073], [3.078, 0.142, 18.59], [10.0, 8.736, 21.1], [3.334, 10.49, 20.612], [3.335, 3.478, 20.603], [3.373, 5.224, 22.563], [10.0, 1.739, 21.095], [0.933, 1.74, 22.625], [0.93, 5.239, 22.621], [7.331, 10.489, 22.191], [5.71, 5.572, 17.059], [1.27, 10.109, 17.979], [0.612, 3.489, 20.804], [2.084, 10.485, 22.2], [6.184, 8.734, 22.614], [0.613, 10.486, 20.817], [8.837, 3.452, 18.457], [8.629, 6.564, 14.85], [6.179, 5.238, 22.612], [0.838, 10.16, 10.616], [8.62, 5.246, 22.554], [4.762, 3.488, 14.615], [5.785, 1.492, 17.116], [4.236, 7.078, 16.901], [4.221, 10.446, 16.93], [2.083, 6.981, 22.194], [5.307, 8.656, 17.255], [9.57, 8.553, 18.829], [4.743, 1.738, 21.093], [10.139, 2.18, 14.692], [6.181, 1.744, 22.616], [9.911, 1.732, 18.905], [1.597, 7.484, 17.409], [4.751, 8.733, 21.09], [0.613, 1.398, 17.038], [5.859, 10.488, 20.806], [7.476, 2.053, 17.864], [2.084, 3.485, 22.192], [5.866, 6.983, 20.792], [4.669, 1.669, 18.876], [7.085, 2.117, 13.413], [1.982, 1.053, 15.67], [6.891, 10.046, 16.746], [3.496, 0.112, 14.477], [8.808, 4.558, 15.04], [8.472, 0.392, 18.743], [5.353, 6.892, 14.316], [3.112, 7.007, 18.711], [0.886, 4.552, 14.717], [9.291, 7.039, 16.721], [2.259, 6.139, 15.794], [6.152, 3.692, 13.446], [0.438, 5.355, 13.009], [5.05, 3.484, 16.876], [9.664, 9.892, 10.794]]}, "run_times": ["melt and quench of 2 cells with the learned potential PET-MAD, 64 runs (159 atoms): 2,558 to 6,768 s each on 4 vCPUs (AMD EPYC, Intel Xeon).", "r²SCAN relaxation, 128 runs (159 atoms): 116 to 1,027 s each on 16 vCPUs (AMD EPYC, Intel Xeon).", "HSE06 single point, 4 runs (159 atoms): 545 to 753 s each on 16 vCPUs (Intel Xeon)."]}